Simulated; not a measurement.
{"property": "how strain changes a hop's barrier", "host": "bixbyite Sc2O3", "formula": "Sc2O3", "defect": "an interstitial Pt", "symbol": "Pt_i", "method": "Plane-wave PAW DFT, in a supercell of 160 sites with one k-point away from Γ, Gaussian smearing of 0.01 eV and no symmetry, at 0 K and without vibrations, dispersion or spin–orbit coupling. The starts are the lowest form and the highest saddle of the lowest path for long-range travel that a search with elastic bands had found in r²SCAN, without strain and with an older build. r²SCAN relaxed the atoms to 0.005 eV/Å without strain, and to 0.01 at each strain of the series. The saddle, to twice those forces, came from a minimum-mode search that tested its curvature and order once but not its ends, and was mostly followed by relaxations across that mode and our own Newton steps along it. HSE06 and PBEsol each moved the atoms again, without strain. Each method has its own lattice and elastic constants, and its cutoff's middle is 570 eV in r²SCAN, 510 eV in HSE06 and 510 eV in PBEsol. Each relaxed cell was searched for lower electronic states. A strained one starts from the unstrained structure and magnetic order, so another form may come lower under strain. Dipoles come from the stress less the perfect supercell's, averaged over the defect's own symmetry.", "known_error": "This kind missed its check against measurements. The main methods missed five measured migration volumes, all small, by 93% of their mean size on average. Only one was in a host with a gap, germanium, where r²SCAN has the right sign but over twice the size. No saddle's anisotropy was checked. A migration volume can depend on the supercell's size, mostly in oxides and Ge. In r²SCAN a larger supercell changed 13 of 77 migration volumes by over 10% and 0.5 Å³, with a median of 19% among those. Ten of them were among the 32 in oxides, and two among the five in Ge.", "definitions": "Strain and stress are positive in tension. The conventional cell's a lies along x and its b in the plane of x and y, and tensors are listed as xx, yy, zz, yz, xz and xy. The elastic dipole is minus the formation energy's slope in the strain, with the atoms' chemical potentials fixed. The relaxation volume is that energy's slope in the pressure, where 1 Å³ is 6.24 meV/GPa. It's the crystal's change of volume at a fixed number of sites. An atom's listed neighbours are only its nearest, and may leave out bonds that are over about a tenth longer. The barrier is the saddle's energy over the lowest form's, which needn't lie beside it, and leaves out the defect's formation. The migration dipole is the saddle's less the mean over the lowest form's orientations, and a positive migration volume means that pressure raises the barrier. Under biaxial strain the crystal is a film on the named plane with a free face, and under uniaxial stress a bar along the named direction with free sides, both by linear elasticity. Slopes are for the printed orientation under each equivalent plane or direction. The series takes at each sign the one that lowers the energy most, as if the defect could turn, and does so for the form and the saddle separately, so it gives the easiest copy of this hop, which needn't be enough for long-range travel. The barrier's slopes hold only while a strain splits the lowest form's orientations by less than kT.", "notes": ["Another form lay within 0.15 eV of the lowest, and could fall below it under strain.", "This charge needn't be the stable one at a given Fermi level.", "At a volume change of +1.5% in r²SCAN, the saddle may have changed its form, as an atom moved 0.41 Å."], "host_crystal": {"space_group": "Ia-3", "a_b_c_Å": {"r²SCAN": [9.834, 9.834, 9.834], "HSE06": [9.825, 9.825, 9.825], "PBEsol": [9.788, 9.788, 9.788]}, "volume_per_atom_Å3": {"r²SCAN": 11.89, "HSE06": 11.85, "PBEsol": 11.72}, "bulk_modulus_GPa": {"r²SCAN": 182, "HSE06": 182, "PBEsol": 179}, "elastic_constants_in_r²SCAN_GPa": {"C11": 288, "C12": 129, "C44": 93}, "band_gap_eV": {"r²SCAN": 4.44, "HSE06": 5.71, "PBEsol": 3.86}, "gap_under_pressure_meV_per_GPa": {"r²SCAN": 8.3, "HSE06": 8.1, "PBEsol": 6.1}}, "lowest_form": {"charge": 0, "net_spin_μB": 0, "structure_in_r²SCAN": {"point_group_within_0.1_Å": "1", "in_words": "One Pt lies between the sites, with 2 O at 1.99 to 2.03 Å, 1 Sc at 2.37 Å and 3 Sc at 2.60 to 2.75 Å. The host's other largest moves are Sc by 0.75 Å, O by 0.51 Å and O by 0.35 Å.", "nearest_atoms_Å": ["Pt 0.00 0.00 0.00", "O -1.65 -1.10 -0.19", "O 1.28 1.56 0.18", "Sc -0.72 0.79 2.12", "Sc 2.15 0.44 -1.38", "Sc -0.40 -2.52 -1.00", "Sc -0.37 2.56 -0.92"]}, "Bader_charges_and_volumes_in_r²SCAN": "Pt -0.05 e and 18.6 Å³; the perfect host's O -1.40 e and 14.1 Å³; the perfect host's Sc +2.10 e and 8.6 Å³", "elastic_dipole_eV": {"r²SCAN": [18.4, 21.8, 18.9, 4.9, -3.6, 1.4], "HSE06": [18.5, 22.0, 19.3, 5.0, -3.9, 1.5], "PBEsol": [17.5, 21.0, 17.7, 4.8, -3.4, 1.0]}, "relaxation_volume_Å3": {"r²SCAN": 17.3, "HSE06": 17.5, "PBEsol": 16.7}}, "saddle": {"charge": 0, "net_spin_μB": 0, "structure_in_r²SCAN": {"point_group_within_0.1_Å": "1", "in_words": "One Pt lies between the sites, with 2 O at 1.97 to 2.04 Å, 1 O at 2.19 Å, 3 Sc at 2.47 to 2.58 Å and 1 Sc at 2.83 Å. The host's other largest moves are O by 0.40 Å, Sc by 0.37 Å and O by 0.34 Å.", "nearest_atoms_Å": ["Pt 0.00 0.00 0.00", "O -0.81 -1.67 -0.68", "O 1.77 0.79 -0.63", "O -0.62 1.21 1.73", "Sc 0.47 -0.41 -2.39", "Sc -2.29 -0.60 0.73", "Sc 0.94 2.29 0.71", "Sc 0.47 -0.36 2.76"]}, "Bader_charges_and_volumes_in_r²SCAN": "Pt -0.08 e and 18.7 Å³", "elastic_dipole_eV": {"r²SCAN": [24.1, 23.1, 22.7, 3.2, 0.0, 9.5], "HSE06": [24.7, 22.6, 22.7, 2.8, -0.4, 9.9], "PBEsol": [23.3, 21.8, 21.9, 2.7, -0.6, 9.2]}, "relaxation_volume_Å3": {"r²SCAN": 20.5, "HSE06": 20.5, "PBEsol": 20.0}}, "hop": {"largest_moves_between_its_ends": "Pt by (0.9, -0.4, -0.5) Å", "barrier_eV": {"r²SCAN": 1.19, "HSE06": 1.15, "PBEsol": 1.06}, "migration_dipole_eV": {"r²SCAN": [4.4, 3.4, 3.0, 3.2, 0.0, 9.5], "HSE06": [4.8, 2.7, 2.7, 2.8, -0.4, 9.9], "PBEsol": [4.6, 3.1, 3.2, 2.7, -0.6, 9.2]}, "migration_volume_Å3": {"r²SCAN": 3.2, "HSE06": 3.0, "PBEsol": 3.2}, "slopes_of_the_barrier": {"meV_per_%_of_biaxial_strain": {"(0 0 1)": {"r²SCAN": -51, "HSE06": -51, "PBEsol": -48}, "(0 1 0)": {"r²SCAN": -44, "HSE06": -52, "PBEsol": -49}, "(1 0 0)": {"r²SCAN": -24, "HSE06": -12, "PBEsol": -21}}, "meV_per_%_of_strain_under_uniaxial_stress": {"[1 1 0]": {"r²SCAN": -137, "HSE06": -142, "PBEsol": -132}, "[1 -1 0]": {"r²SCAN": 98, "HSE06": 103, "PBEsol": 95}, "[1 0 -1]": {"r²SCAN": -17, "HSE06": -25, "PBEsol": -26}, "[1 0 1]": {"r²SCAN": -16, "HSE06": -14, "PBEsol": -12}, "[0 1 -1]": {"r²SCAN": 31, "HSE06": 30, "PBEsol": 26}, "[0 1 1]": {"r²SCAN": -49, "HSE06": -39, "PBEsol": -41}}}, "classical_rates_with_an_assumed_prefactor_of_1e13_per_s": {"at_400_°C": {"log10_of_hops_per_s": {"r²SCAN": 4.1, "HSE06": 4.4, "PBEsol": 5.1}, "factor_at_1_GPa_of_pressure": {"r²SCAN": 0.71, "HSE06": 0.73, "PBEsol": 0.71}, "range_of_the_methods_in_decades": 1.0}}}, "agreement_of_the_methods": "Each of the defect's volumes and slopes has 3 methods. Of the 12 that aren't close to zero, they agree on every sign, and their range is a median 12% of the largest size.", "series_in_r²SCAN": {"hydrostatic_pressure": {"volume_change_%": [-1.5, 0.0, 1.5], "pressure_GPa": [2.83, 0.0, -2.64], "lowest_form": {"change_in_formation_energy_meV": [299, 0, -292], "mean_distance_from_Pt_to_its_2_nearest_O_Å": [2.008, 2.012, 2.017]}, "saddle": {"change_in_formation_energy_meV": [356, 0, -355], "mean_distance_from_Pt_to_its_3_nearest_O_Å": [2.059, 2.068, 2.094]}, "barrier_eV": [1.245, 1.188, 1.125]}, "biaxial_strain_on_(0 0 1)_unless_another_is_named": {"strain_%": [-2.0, -1.0, 0.0, 1.0, 2.0], "stress_GPa": [-6.42, -3.11, 0.0, 2.92, 5.64], "volume_change_per_unit_strain": 1.1, "lowest_form": {"plane": ["(0 1 0)", "(0 1 0)", null, "(1 0 0)", "(1 0 0)"], "change_in_formation_energy_meV": [337, 173, 0, -244, -492], "mean_distance_from_Pt_to_its_2_nearest_O_Å": [2.013, 2.013, 2.012, 2.014, 2.017]}, "saddle": {"plane": ["(1 0 0)", "(1 0 0)", null, "(0 0 1)", "(0 0 1)"], "change_in_formation_energy_meV": [472, 236, 0, -264, -519], "mean_distance_from_Pt_to_its_3_nearest_O_Å": [2.063, 2.066, 2.068, 2.073, 2.079]}, "barrier_eV": [1.323, 1.251, 1.188, 1.168, 1.161]}, "uniaxial_stress_along_[1 1 0]_unless_another_is_named": {"strain_%": [-1.0, 0.0, 1.0], "stress_GPa": [-2.34, 0.0, 2.25], "volume_change_per_unit_strain": 0.42, "lowest_form": {"direction": ["[1 0 1]", null, "[0 1 1]"], "change_in_formation_energy_meV": [18, 0, -152], "mean_distance_from_Pt_to_its_2_nearest_O_Å": [2.013, 2.012, 2.015]}, "saddle": {"direction": ["[1 -1 0]", null, "[1 1 0]"], "change_in_formation_energy_meV": [-20, 0, -218], "mean_distance_from_Pt_to_its_3_nearest_O_Å": [2.071, 2.068, 2.074]}, "barrier_eV": [1.15, 1.188, 1.122]}}, "run_times": ["r²SCAN relaxation and search for lower states of the perfect supercell, in the DFT code (160 atoms): 311 s on 8 vCPUs (AMD EPYC).", "r²SCAN relaxation and search for lower states, in the DFT code (161 atoms): 407 s on 8 vCPUs (AMD EPYC 9755).", "r²SCAN relaxations and searches for lower states under strain of the perfect supercell, in the DFT code, 8 runs (160 atoms): 551 to 1,122 s each on 8 vCPUs (AMD EPYC).", "r²SCAN relaxations and searches for lower states under strain, in the DFT code (161 atoms): 3,470 s on 8 vCPUs (AMD EPYC 9755).", "r²SCAN saddle search and search for lower states, in the DFT code (161 atoms): 1,772 s on 8 vCPUs (AMD EPYC 9755).", "r²SCAN saddle searches and searches for lower states under strain, in the DFT code (161 atoms): 8,769 s on 8 vCPUs (AMD EPYC 9755).", "HSE06 relaxation and search for lower states of the perfect supercell, in the DFT code (160 atoms): 33 s on one H200.", "HSE06 relaxation and search for lower states, in the DFT code (161 atoms): 38 s on one H100.", "HSE06 saddle search and search for lower states, in the DFT code (161 atoms): 58 s on one H100.", "PBEsol relaxation and search for lower states of the perfect supercell, in the DFT code (160 atoms): 114 s on 8 vCPUs (AMD EPYC).", "PBEsol relaxation and search for lower states, in the DFT code (161 atoms): 182 s on 8 vCPUs (AMD EPYC 9755).", "PBEsol saddle search and search for lower states, in the DFT code (161 atoms): 257 s on 8 vCPUs (AMD EPYC 9755)."]}